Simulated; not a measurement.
{"series": "A free film of tetragonal (P4₂/nmc) HfO2 with (101) faces, 6 layers of cations thick, at its crystal's own lattice, bare, doped with 1 × (1 Si for Hf) in the cell", "what_changes": "the cell, in which a larger one dilutes the dopants", "about": "These values are gathered from the members' own records, and the series may have further members that aren't given here. A pair of members is compared in the methods that have both. The methods disagree on it if two put it in opposite orders, each by more than any stated margin, and it's otherwise too close to tell if one is within that margin. Signs are counted likewise. A percentage is null where the mean size is within the margin. Agreement between methods doesn't show that they're right.", "quantities": [{"quantity": "the segregation energy from the middle to the top layer, in eV for each atom of the first-named dopant", "methods_and_checks": ["Single points, in VASP unless another code is named, on r²SCAN+rVV10 structures that the learned potential PET-MAD searched, at 0 K with static nuclei. One-shot HSE06 is HSE06's energy and levels on r²SCAN+rVV10's orbitals, without self-consistency. Each member is in the lowest form that was found to keep its phase and its dopants' depth, and their sites in those needn't be alike. r²SCAN+rVV10's segregation energies, against 4 estimated from annealed surfaces (Y in ZrO2 and Al2O3, Ca in MgO and Mg in Al2O3): 143% off on average (our mark is 50%), and 3 are too large in size; 4 of 4 have the right sign. This missed our marks. Their trends across dopants, and the solution energies, are unchecked. A search with twice the effort, from another seed, found a lower form, by over 0.05 eV a cell, in 3 of 35 of the dopants' depths that keep their phase. The largest gain was 1.05 eV a cell, or 70% of their mean solution energy."], "members": [{"member": "1×1", "note": "Its record lists doubts.", "r²SCAN+rVV10": -0.116, "r²SCAN": -0.24, "PBEsol": -0.132, "LDA": 0.026, "one-shot HSE06": -0.451}, {"member": "1×2", "note": "Its record lists doubts.", "r²SCAN+rVV10": -0.263, "r²SCAN": -0.403, "PBEsol": -0.208, "LDA": 0.072, "one-shot HSE06": -0.466}], "agreement": {"margin": 0.03, "all methods": {"on_each_member's_sign": {"agree": 0, "disagree": 1, "too_close_to_tell": 1}, "on_each_pair's_order": {"agree": 0, "disagree": 1}}, "r²SCAN against r²SCAN+rVV10": {"on_each_member's_sign": {"agree": 2, "disagree": 0}, "on_each_pair's_order": {"agree": 1, "disagree": 0}, "mean_difference": -0.132, "mean_absolute_difference_as_percent_of_the_mean_size": 69.7, "mean_absolute_difference_in_changes_between_members_as_percent_of_their_mean_size": 10.9}, "PBEsol against r²SCAN+rVV10": {"on_each_member's_sign": {"agree": 2, "disagree": 0}, "on_each_pair's_order": {"agree": 1, "disagree": 0}, "mean_difference": 0.0195, "mean_absolute_difference_as_percent_of_the_mean_size": 18.7, "mean_absolute_difference_in_changes_between_members_as_percent_of_their_mean_size": 48.3}, "LDA against r²SCAN+rVV10": {"on_each_member's_sign": {"agree": 0, "disagree": 1, "too_close_to_tell": 1}, "on_each_pair's_order": {"agree": 0, "disagree": 1}, "mean_difference": 0.239, "mean_absolute_difference_as_percent_of_the_mean_size": 125.9, "mean_absolute_difference_in_changes_between_members_as_percent_of_their_mean_size": 131.3}, "one-shot HSE06 against r²SCAN+rVV10": {"on_each_member's_sign": {"agree": 2, "disagree": 0}, "on_each_pair's_order": {"agree": 0, "disagree": 0, "too_close_to_tell": 1}, "mean_difference": -0.269, "mean_absolute_difference_as_percent_of_the_mean_size": 142.0, "mean_absolute_difference_in_changes_between_members_as_percent_of_their_mean_size": 89.8}}}, {"quantity": "the segregation energy from the middle to the second layer, in eV for each atom of the first-named dopant", "methods_and_checks": ["Single points, in VASP unless another code is named, on r²SCAN+rVV10 structures that the learned potential PET-MAD searched, at 0 K with static nuclei. One-shot HSE06 is HSE06's energy and levels on r²SCAN+rVV10's orbitals, without self-consistency. Each member is in the lowest form that was found to keep its phase and its dopants' depth, and their sites in those needn't be alike. r²SCAN+rVV10's segregation energies, against 4 estimated from annealed surfaces (Y in ZrO2 and Al2O3, Ca in MgO and Mg in Al2O3): 143% off on average (our mark is 50%), and 3 are too large in size; 4 of 4 have the right sign. This missed our marks. Their trends across dopants, and the solution energies, are unchecked. A search with twice the effort, from another seed, found a lower form, by over 0.05 eV a cell, in 3 of 35 of the dopants' depths that keep their phase. The largest gain was 1.05 eV a cell, or 70% of their mean solution energy."], "members": [{"member": "1×1", "note": "Its record lists doubts.", "r²SCAN+rVV10": -0.106, "r²SCAN": -0.159, "PBEsol": -0.12, "LDA": -0.068, "one-shot HSE06": -0.247}, {"member": "1×2", "note": "Its record lists doubts.", "r²SCAN+rVV10": -0.242, "r²SCAN": -0.258, "PBEsol": -0.227, "LDA": -0.259, "one-shot HSE06": -0.312}], "agreement": {"margin": 0.03, "all methods": {"on_each_member's_sign": {"agree": 2, "disagree": 0}, "on_each_pair's_order": {"agree": 1, "disagree": 0}}, "r²SCAN against r²SCAN+rVV10": {"on_each_member's_sign": {"agree": 2, "disagree": 0}, "on_each_pair's_order": {"agree": 1, "disagree": 0}, "mean_difference": -0.0345, "mean_absolute_difference_as_percent_of_the_mean_size": 19.8, "mean_absolute_difference_in_changes_between_members_as_percent_of_their_mean_size": 27.2}, "PBEsol against r²SCAN+rVV10": {"on_each_member's_sign": {"agree": 2, "disagree": 0}, "on_each_pair's_order": {"agree": 1, "disagree": 0}, "mean_difference": 0.0005, "mean_absolute_difference_as_percent_of_the_mean_size": 8.3, "mean_absolute_difference_in_changes_between_members_as_percent_of_their_mean_size": 21.3}, "LDA against r²SCAN+rVV10": {"on_each_member's_sign": {"agree": 2, "disagree": 0}, "on_each_pair's_order": {"agree": 1, "disagree": 0}, "mean_difference": 0.0105, "mean_absolute_difference_as_percent_of_the_mean_size": 15.8, "mean_absolute_difference_in_changes_between_members_as_percent_of_their_mean_size": 40.4}, "one-shot HSE06 against r²SCAN+rVV10": {"on_each_member's_sign": {"agree": 2, "disagree": 0}, "on_each_pair's_order": {"agree": 1, "disagree": 0}, "mean_difference": -0.106, "mean_absolute_difference_as_percent_of_the_mean_size": 60.6, "mean_absolute_difference_in_changes_between_members_as_percent_of_their_mean_size": 52.2}}}, {"quantity": "the segregation energy from the second to the top layer, in eV for each atom of the first-named dopant", "methods_and_checks": ["Single points, in VASP unless another code is named, on r²SCAN+rVV10 structures that the learned potential PET-MAD searched, at 0 K with static nuclei. One-shot HSE06 is HSE06's energy and levels on r²SCAN+rVV10's orbitals, without self-consistency. Each member is in the lowest form that was found to keep its phase and its dopants' depth, and their sites in those needn't be alike. r²SCAN+rVV10's segregation energies, against 4 estimated from annealed surfaces (Y in ZrO2 and Al2O3, Ca in MgO and Mg in Al2O3): 143% off on average (our mark is 50%), and 3 are too large in size; 4 of 4 have the right sign. This missed our marks. Their trends across dopants, and the solution energies, are unchecked. A search with twice the effort, from another seed, found a lower form, by over 0.05 eV a cell, in 3 of 35 of the dopants' depths that keep their phase. The largest gain was 1.05 eV a cell, or 70% of their mean solution energy."], "members": [{"member": "1×1", "note": "Its record lists doubts.", "r²SCAN+rVV10": -0.01, "r²SCAN": -0.081, "PBEsol": -0.013, "LDA": 0.094, "one-shot HSE06": -0.205}, {"member": "1×2", "note": "Its record lists doubts.", "r²SCAN+rVV10": -0.021, "r²SCAN": -0.145, "PBEsol": 0.019, "LDA": 0.332, "one-shot HSE06": -0.154}], "agreement": {"margin": 0.03, "all methods": {"on_each_member's_sign": {"agree": 0, "disagree": 2}, "on_each_pair's_order": {"agree": 0, "disagree": 1}}, "r²SCAN against r²SCAN+rVV10": {"on_each_member's_sign": {"agree": 0, "disagree": 0, "too_close_to_tell": 2}, "on_each_pair's_order": {"agree": 0, "disagree": 0, "too_close_to_tell": 1}, "mean_difference": -0.0975, "mean_absolute_difference_as_percent_of_the_mean_size": null, "mean_absolute_difference_in_changes_between_members_as_percent_of_their_mean_size": null}, "PBEsol against r²SCAN+rVV10": {"on_each_member's_sign": {"agree": 0, "disagree": 0, "too_close_to_tell": 2}, "on_each_pair's_order": {"agree": 0, "disagree": 0, "too_close_to_tell": 1}, "mean_difference": 0.0185, "mean_absolute_difference_as_percent_of_the_mean_size": null, "mean_absolute_difference_in_changes_between_members_as_percent_of_their_mean_size": null}, "LDA against r²SCAN+rVV10": {"on_each_member's_sign": {"agree": 0, "disagree": 0, "too_close_to_tell": 2}, "on_each_pair's_order": {"agree": 0, "disagree": 0, "too_close_to_tell": 1}, "mean_difference": 0.229, "mean_absolute_difference_as_percent_of_the_mean_size": null, "mean_absolute_difference_in_changes_between_members_as_percent_of_their_mean_size": null}, "one-shot HSE06 against r²SCAN+rVV10": {"on_each_member's_sign": {"agree": 0, "disagree": 0, "too_close_to_tell": 2}, "on_each_pair's_order": {"agree": 0, "disagree": 0, "too_close_to_tell": 1}, "mean_difference": -0.164, "mean_absolute_difference_as_percent_of_the_mean_size": null, "mean_absolute_difference_in_changes_between_members_as_percent_of_their_mean_size": null}}}, {"quantity": "the solution energy in the middle, against the dopants' and the host's own compounds, in eV for each atom of the first-named dopant", "methods_and_checks": ["Single points, in VASP unless another code is named, on r²SCAN+rVV10 structures that the learned potential PET-MAD searched, at 0 K with static nuclei. One-shot HSE06 is HSE06's energy and levels on r²SCAN+rVV10's orbitals, without self-consistency. Each member is in the lowest form that was found to keep its phase and its dopants' depth, and their sites in those needn't be alike. r²SCAN+rVV10's segregation energies, against 4 estimated from annealed surfaces (Y in ZrO2 and Al2O3, Ca in MgO and Mg in Al2O3): 143% off on average (our mark is 50%), and 3 are too large in size; 4 of 4 have the right sign. This missed our marks. Their trends across dopants, and the solution energies, are unchecked. A search with twice the effort, from another seed, found a lower form, by over 0.05 eV a cell, in 3 of 35 of the dopants' depths that keep their phase. The largest gain was 1.05 eV a cell, or 70% of their mean solution energy."], "members": [{"member": "1×1", "note": "Its record lists doubts.", "r²SCAN+rVV10": 0.805, "r²SCAN": 0.906, "PBEsol": 0.744, "LDA": 0.659, "one-shot HSE06": 1.067}, {"member": "1×2", "note": "Its record lists doubts.", "r²SCAN+rVV10": 0.774, "r²SCAN": 0.79, "PBEsol": 0.729, "LDA": 0.848, "one-shot HSE06": 0.91}], "agreement": {"margin": 0.03, "all methods": {"on_each_member's_sign": {"agree": 2, "disagree": 0}, "on_each_pair's_order": {"agree": 0, "disagree": 1}}, "r²SCAN against r²SCAN+rVV10": {"on_each_member's_sign": {"agree": 2, "disagree": 0}, "on_each_pair's_order": {"agree": 1, "disagree": 0}, "mean_difference": 0.0585, "mean_absolute_difference_as_percent_of_the_mean_size": 7.4, "mean_absolute_difference_in_changes_between_members_as_percent_of_their_mean_size": 274.2}, "PBEsol against r²SCAN+rVV10": {"on_each_member's_sign": {"agree": 2, "disagree": 0}, "on_each_pair's_order": {"agree": 0, "disagree": 0, "too_close_to_tell": 1}, "mean_difference": -0.053, "mean_absolute_difference_as_percent_of_the_mean_size": 6.7, "mean_absolute_difference_in_changes_between_members_as_percent_of_their_mean_size": 51.6}, "LDA against r²SCAN+rVV10": {"on_each_member's_sign": {"agree": 2, "disagree": 0}, "on_each_pair's_order": {"agree": 0, "disagree": 1}, "mean_difference": -0.036, "mean_absolute_difference_as_percent_of_the_mean_size": 13.9, "mean_absolute_difference_in_changes_between_members_as_percent_of_their_mean_size": 709.7}, "one-shot HSE06 against r²SCAN+rVV10": {"on_each_member's_sign": {"agree": 2, "disagree": 0}, "on_each_pair's_order": {"agree": 1, "disagree": 0}, "mean_difference": 0.199, "mean_absolute_difference_as_percent_of_the_mean_size": 25.2, "mean_absolute_difference_in_changes_between_members_as_percent_of_their_mean_size": 406.5}}}, {"quantity": "the solution energy in the top layer, against the dopants' and the host's own compounds, in eV for each atom of the first-named dopant", "methods_and_checks": ["Single points, in VASP unless another code is named, on r²SCAN+rVV10 structures that the learned potential PET-MAD searched, at 0 K with static nuclei. One-shot HSE06 is HSE06's energy and levels on r²SCAN+rVV10's orbitals, without self-consistency. Each member is in the lowest form that was found to keep its phase and its dopants' depth, and their sites in those needn't be alike. r²SCAN+rVV10's segregation energies, against 4 estimated from annealed surfaces (Y in ZrO2 and Al2O3, Ca in MgO and Mg in Al2O3): 143% off on average (our mark is 50%), and 3 are too large in size; 4 of 4 have the right sign. This missed our marks. Their trends across dopants, and the solution energies, are unchecked. A search with twice the effort, from another seed, found a lower form, by over 0.05 eV a cell, in 3 of 35 of the dopants' depths that keep their phase. The largest gain was 1.05 eV a cell, or 70% of their mean solution energy."], "members": [{"member": "1×1", "note": "Its record lists doubts.", "r²SCAN+rVV10": 0.689, "r²SCAN": 0.666, "PBEsol": 0.612, "LDA": 0.685, "one-shot HSE06": 0.616}, {"member": "1×2", "note": "Its record lists doubts.", "r²SCAN+rVV10": 0.512, "r²SCAN": 0.387, "PBEsol": 0.521, "LDA": 0.92, "one-shot HSE06": 0.444}], "agreement": {"margin": 0.03, "all methods": {"on_each_member's_sign": {"agree": 2, "disagree": 0}, "on_each_pair's_order": {"agree": 0, "disagree": 1}}, "r²SCAN against r²SCAN+rVV10": {"on_each_member's_sign": {"agree": 2, "disagree": 0}, "on_each_pair's_order": {"agree": 1, "disagree": 0}, "mean_difference": -0.074, "mean_absolute_difference_as_percent_of_the_mean_size": 12.3, "mean_absolute_difference_in_changes_between_members_as_percent_of_their_mean_size": 57.6}, "PBEsol against r²SCAN+rVV10": {"on_each_member's_sign": {"agree": 2, "disagree": 0}, "on_each_pair's_order": {"agree": 1, "disagree": 0}, "mean_difference": -0.034, "mean_absolute_difference_as_percent_of_the_mean_size": 7.2, "mean_absolute_difference_in_changes_between_members_as_percent_of_their_mean_size": 48.6}, "LDA against r²SCAN+rVV10": {"on_each_member's_sign": {"agree": 2, "disagree": 0}, "on_each_pair's_order": {"agree": 0, "disagree": 1}, "mean_difference": 0.202, "mean_absolute_difference_as_percent_of_the_mean_size": 34.3, "mean_absolute_difference_in_changes_between_members_as_percent_of_their_mean_size": 232.8}, "one-shot HSE06 against r²SCAN+rVV10": {"on_each_member's_sign": {"agree": 2, "disagree": 0}, "on_each_pair's_order": {"agree": 1, "disagree": 0}, "mean_difference": -0.0705, "mean_absolute_difference_as_percent_of_the_mean_size": 11.7, "mean_absolute_difference_in_changes_between_members_as_percent_of_their_mean_size": 2.8}}}, {"quantity": "the change in the top's vacuum level over the bottom's, with the dopants in the top layer, in eV", "methods_and_checks": ["Single points, in VASP unless another code is named, on r²SCAN+rVV10 structures that the learned potential PET-MAD searched, at 0 K with static nuclei. One-shot HSE06 is HSE06's energy and levels on r²SCAN+rVV10's orbitals, without self-consistency. Each member is in the lowest form that was found to keep its phase and its dopants' depth, and their sites in those needn't be alike. It hasn't been checked against measurements. A search with twice the effort, from another seed, found a lower form, by over 0.05 eV a cell, in 3 of 35 of the dopants' depths that keep their phase. The largest gain was 1.05 eV a cell, or 70% of their mean solution energy. A doped film often has several nearly tied forms, and which is lowest can change the vacuum's step by 1 eV, or as much as its whole size."], "members": [{"member": "1×1", "note": "Its record lists doubts.", "r²SCAN+rVV10": 0.13, "r²SCAN": 0.14, "PBEsol": 0.13, "LDA": 0.12}, {"member": "1×2", "note": "Its record lists doubts.", "r²SCAN+rVV10": 0.62, "r²SCAN": 0.62, "PBEsol": 0.56, "LDA": 0.56}], "agreement": {"margin": 0.05, "all methods": {"on_each_member's_sign": {"agree": 2, "disagree": 0}, "on_each_pair's_order": {"agree": 1, "disagree": 0}}, "r²SCAN against r²SCAN+rVV10": {"on_each_member's_sign": {"agree": 2, "disagree": 0}, "on_each_pair's_order": {"agree": 1, "disagree": 0}, "mean_difference": 0.005, "mean_absolute_difference_as_percent_of_the_mean_size": 1.3, "mean_absolute_difference_in_changes_between_members_as_percent_of_their_mean_size": 2.0}, "PBEsol against r²SCAN+rVV10": {"on_each_member's_sign": {"agree": 2, "disagree": 0}, "on_each_pair's_order": {"agree": 1, "disagree": 0}, "mean_difference": -0.03, "mean_absolute_difference_as_percent_of_the_mean_size": 8.0, "mean_absolute_difference_in_changes_between_members_as_percent_of_their_mean_size": 12.2}, "LDA against r²SCAN+rVV10": {"on_each_member's_sign": {"agree": 2, "disagree": 0}, "on_each_pair's_order": {"agree": 1, "disagree": 0}, "mean_difference": -0.035, "mean_absolute_difference_as_percent_of_the_mean_size": 9.3, "mean_absolute_difference_in_changes_between_members_as_percent_of_their_mean_size": 10.2}}}]}